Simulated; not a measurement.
{"formula": "SrMgCoF6", "space_group": "P-31c", "property": "magnetic ground state among collinear orders", "method": {"name": "r²SCAN+U (U = 2.3 eV on Co)", "program": "dft", "known_error": "On oxides and halides with a U in our tests, it told rightly whether a magnet has a net moment or is an antiferromagnet in 158 of 184, missed measured ordered moments by 0.3 μB on average, and gave an order to 10 of 11 that really have none. Its competing phases and elements may have used one too. Put on one zero, their energies agreed within 0.13 meV per atom in nine of ten, but about one magnetic run in fifty ended in another state."}, "notes": ["The moments are spins alone, and a site's is that within a sphere whose radius is about 0.4 of its atom's shortest bond.", "This is the lowest state found from seven collinear starts.", "In our tests on five chlorides and bromides, the gap in r²SCAN with a U was up to 1.5 eV too narrow. We have tested no fluoride, whose gap may be several eV too narrow."], "caution": "Some of these results are doubtful; see the notes after them.", "structure": {"cell": {"a": 5.3, "c": 10.347}, "sites": [["Sr", "2b", 0, 0, 0], ["Mg", "2c", "1/3", "2/3", 0.25], ["Co", "2d", "2/3", "1/3", 0.25], ["F", "12i", 0.0083, 0.3667, 0.1446]], "relaxed_in": "r²SCAN+U (U = 2.3 eV on Co)", "starting_structure": "a calculated one from the Alexandria database"}, "values": {"magnetic_order": "ferromagnetic", "kind_of_order_is_decided_in_this_method": false, "net_moment_μB_per_formula_unit": 3.0, "magnetisation_T": 0.28, "site_moments_μB": {"Co": 2.65}}, "ground_state": {"method": "r²SCAN+U", "program": "dft", "energy_above_hull_meV_per_atom": 25}, "notes_on_the_results": {"notes": ["The lowest orders that were compared lie within 1 meV per magnetic atom of each other, so in this method the crystal would order only below about 10 K, if at all, unless other pairs of spins couple more strongly.", "The magnetic order is undecided, since the lowest states are too close to rank with confidence. One of them has opposed spins and no net moment, and the values are for another.", "The electrons with a U may settle in several states, and this is the lowest that a search found in this cell."]}}